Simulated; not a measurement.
{"formula": "Nd2Fe15Al2", "space_group": "R-3m", "property": "Bader charges", "method": {"name": "r²SCAN, with Bader's analysis of the density", "program": "our DFT code", "known_error": "In our tests on ten compounds of lanthanides with 4f in the core, our DFT code's charge on the lanthanide was 0.03 to 0.08 e higher than VASP's, and no other element's differed by more."}, "notes": ["Sites are numbered by element in the order of the structure's list, and are given only where an element's atoms differ by 0.05 e or more.", "A Bader charge is not an oxidation state: in a salt it's usually smaller, and in an alloy it also counts how the atoms share the space.", "Our own script averages the atoms' charges, and gives any maximum of the density on a bond between two like atoms of a non-metal or metalloid to those atoms.", "Electrons between the atoms, as in an electride, count as an atom's unless the density has a maximum there.", "The remaining notes are on the crystal's structure and ground state.", "Nd is calculated as trivalent, with its 4f electrons held in the core, so their moment and levels are left out. Its PAW file is pslibrary's, regenerated with an added f projector that was set by agreement with VASP.", "r²SCAN puts the magnetic metals Cr, Fe and Co too low in energy beside many of their compounds, so one that has been made can seem unstable, most of all where that element is among its competing phases.", "r²SCAN can give a metal moments that are too large, or that the real one lacks, and can choose the wrong order."], "values": {"mean_charges_e": {"Nd": 1.41, "Fe": -0.31, "Al": 0.89}, "charges_of_unlike_sites_e": {"Fe1": -0.51, "Fe2": -0.21, "Fe3": -0.31}, "mean_basin_volumes_Å3": {"Nd": 18.7, "Fe": 14.3, "Al": 10.7}}, "structure": {"cell": {"a": 8.656, "c": 12.656}, "sites": [["Nd", "6c", 0, 0, 0.3472], ["Fe", "9d", 0.5, 0, 0.5], ["Fe", "18f", 0.2889, 0, 0], ["Fe", "18h", 0.1657, 0.8343, 0.1757], ["Al", "6c", 0, 0, 0.1024]], "relaxed_in": "r²SCAN", "starting_structure": "a calculated one from the Materials Project"}, "ground_state": {"method": "r²SCAN", "program": "our DFT code", "energy_above_hull_meV_per_atom": 102, "magnetic_order_without_4f_moments": "ferromagnetic"}, "run_times": {"this_property": ["Our DFT code, r²SCAN single point with Bader charges (19 atoms, 400 k-points, spin-polarised): 79 s on 16 vCPUs (AMD EPYC)."]}}